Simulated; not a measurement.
{"series": "Capture at the levels of Y_Si in 4H-SiC", "what_changes": "the charge", "about": "These values are gathered from the members' own records, and the series may have further members that aren't given here. A pair of members is compared in the methods that have both. The methods disagree on it if two put it in opposite orders, each by more than any stated margin, and it's otherwise too close to tell if one is within that margin. Signs are counted likewise. A percentage is null where the mean size is within the margin. Agreement between methods doesn't show that they're right.", "quantities": [{"quantity": "the level above the valence band, in eV", "methods_and_checks": ["DFT, in supercells of 120 to 224 sites, with the screened hybrid HSE06, r²SCAN with 1/ε∞ of exact exchange (DD-r²SCAN), the middle-range hybrid HISS and plain r²SCAN. Each has its own band edges and its own curves, along the line between the two charges' minima. A small v is a vacancy. HSE06's levels passed their lab check, missing 55 measured ones, mostly in Si, Ge and GaN, by 0.13 eV on average (10% of the gap), while HISS's and r²SCAN's failed it. HSE06's differences within a host missed by 0.14 eV, nearly their own mean size, its only three in oxides were about 0.4 eV too shallow, and no gate oxide or silicon nitride was checked."], "members": [{"member": "(+1/0)", "note": "It lies on the quasi-cubic site of Si. Its own record has further notes. It's outside the gap in r²SCAN.", "HSE06": 0.24, "DD-r²SCAN": 0.41, "HISS": 0.49, "r²SCAN": -0.04}, {"member": "(0/-1)", "note": "It lies on the quasi-cubic site of Si.", "HSE06": 0.78, "DD-r²SCAN": 0.96, "HISS": 1.05, "r²SCAN": 0.52}], "agreement": {"margin": 0.03, "all methods": {"on_each_pair's_order": {"disagree": 0}}, "DD-r²SCAN against HSE06": {"on_each_member's_sign": {"agree": 2, "disagree": 0}, "on_each_pair's_order": {"disagree": 0}, "mean_difference": 0.175, "mean_absolute_difference_as_percent_of_the_mean_size": 34.3, "mean_absolute_difference_in_changes_between_members_as_percent_of_their_mean_size": 1.9}, "HISS against HSE06": {"on_each_member's_sign": {"agree": 2, "disagree": 0}, "on_each_pair's_order": {"disagree": 0}, "mean_difference": 0.26, "mean_absolute_difference_as_percent_of_the_mean_size": 51.0, "mean_absolute_difference_in_changes_between_members_as_percent_of_their_mean_size": 3.7}, "r²SCAN against HSE06": {"on_each_pair's_order": {"disagree": 0}, "mean_difference": -0.27, "mean_absolute_difference_as_percent_of_the_mean_size": 52.9, "mean_absolute_difference_in_changes_between_members_as_percent_of_their_mean_size": 3.7}}}, {"quantity": "the mean of the two charges' relaxation energies, in eV", "methods_and_checks": ["DFT, in supercells of 120 to 224 sites, with the screened hybrid HSE06, r²SCAN with 1/ε∞ of exact exchange (DD-r²SCAN), the middle-range hybrid HISS and plain r²SCAN. Each has its own band edges and its own curves, along the line between the two charges' minima. A small v is a vacancy. These missed their lab check: 20 in HSE06, mostly in GaN, were too large by 0.17 eV on average (53% of their mean), as an offset and not a factor, though changes within a host were good to 28%."], "members": [{"member": "(+1/0)", "note": "It lies on the quasi-cubic site of Si. Its own record has further notes. In HSE06, DD-r²SCAN, HISS and r²SCAN Y_Si(0) changes its electronic state on the way to the conduction band, probably as its remaining hole hops to the carrier's atom.", "HSE06": 0.39, "DD-r²SCAN": 0.43, "HISS": 0.51, "r²SCAN": 0.25}, {"member": "(0/-1)", "note": "It lies on the quasi-cubic site of Si.", "HSE06": 0.44, "DD-r²SCAN": 0.47, "HISS": 0.53, "r²SCAN": 0.33}], "agreement": {"margin": 0.03, "all methods": {"on_each_member's_sign": {"agree": 2, "disagree": 0}, "on_each_pair's_order": {"agree": 0, "disagree": 0}}, "DD-r²SCAN against HSE06": {"on_each_member's_sign": {"agree": 2, "disagree": 0}, "on_each_pair's_order": {"disagree": 0}, "mean_difference": 0.035, "mean_absolute_difference_as_percent_of_the_mean_size": 8.4, "mean_absolute_difference_in_changes_between_members_as_percent_of_their_mean_size": 20.0}, "HISS against HSE06": {"on_each_member's_sign": {"agree": 2, "disagree": 0}, "on_each_pair's_order": {"agree": 0, "disagree": 0}, "mean_difference": 0.105, "mean_absolute_difference_as_percent_of_the_mean_size": 25.3, "mean_absolute_difference_in_changes_between_members_as_percent_of_their_mean_size": 60.0}, "r²SCAN against HSE06": {"on_each_member's_sign": {"agree": 2, "disagree": 0}, "on_each_pair's_order": {"disagree": 0}, "mean_difference": -0.125, "mean_absolute_difference_as_percent_of_the_mean_size": 30.1, "mean_absolute_difference_in_changes_between_members_as_percent_of_their_mean_size": 60.0}}}, {"quantity": "the classical barrier to capturing a hole, in eV, where the level is in the gap and the curves give one under 2.5", "methods_and_checks": ["DFT, in supercells of 120 to 224 sites, with the screened hybrid HSE06, r²SCAN with 1/ε∞ of exact exchange (DD-r²SCAN), the middle-range hybrid HISS and plain r²SCAN. Each has its own band edges and its own curves, along the line between the two charges' minima. A small v is a vacancy. These missed their lab check: half of 16 in HSE06 were 0.12 to 2.3 eV where the measured activation energy is under 0.09, so a high one doesn't show that the real capture is slow."], "members": [{"member": "(+1/0)", "note": "It lies on the quasi-cubic site of Si. Its own record has further notes. HSE06's rests on an extended curve.", "HSE06": 0.02, "DD-r²SCAN": 0.0, "HISS": 0.0}, {"member": "(0/-1)", "note": "It lies on the quasi-cubic site of Si. HSE06's, DD-r²SCAN's, HISS's and r²SCAN's rest on an extended curve."}]}]}